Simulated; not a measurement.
{"formula": "Ba3CaMo2O9", "space_group": "C2", "property": "orbital make-up of the electronic states", "method": {"name": "r²SCAN+U (U = 2.7 eV on Mo), with Löwdin's projections of the states", "program": "our DFT code", "known_error": "In our tests on eleven compounds of Cr to Ni, VASP's U, which acts on other orbitals than our DFT code's, gave the d states 1 to 9 points more of the valence edge, in one made the lowest empty state another band's, and moved the d states' centre up by up to 0.4 eV and the anion's p down by up to 0.6 in the five where those were compared, while another choice of orbitals often changes a share by 10 to 60% of itself."}, "notes": ["Our DFT code projects the states on free atoms' orbitals, made orthogonal by Löwdin's method, and our own script averages over energy, so counts and shares are approximate.", "A shell's centre is the mean energy of the middle 80% of its filled states, over all its element's atoms, and its marks are the means around their 10% and 90% points. Its count includes its share of the bonds, so a formally empty shell has one too.", "What a shell has below the lowest energy that is counted, as in the 2s bands of N, O and F, is left out, so its count can be short.", "Energies are from the valence-band top, and states are counted down to −12 eV, or −17 for Ba 5p. A shell may have gaps between its marks, so its centre is a mean and needn't be a level. Weight in a distant band can pull a mark far out, and the centre too.", "The U lowers the filled states of the shell that it acts on and raises the empty ones, so these figures depend on its size.", "The shares of the highest filled and the lowest empty state are means over any states that are degenerate with them. Those within 0.3 eV can differ, since a flatter band nearby can outweigh that state.", "The rest of the states lies in shells that aren't named, such as most elements' outer s, or in no orbital, as between the atoms. Most metals' empty p shells aren't projected on, so their neighbours' counts and shares take in part of that weight.", "The empty d shells of Ba and Ca are projected on for the shares, and not for the counts.", "The d shells of Ba and Ca are wide enough to take in part of the neighbours' states, so their weight in the filled states can be too high.", "These states are calculated without spin–orbit coupling, which would split Ba 5p.", "The remaining notes are on the crystal's structure and ground state.", "The gap in r²SCAN+U may be too narrow, but a U on Mo or W can also open a gap in a crystal that is really a metal.", "r²SCAN+U can choose the wrong magnetic order, or give one to a crystal that really has none.", "A U can give moments to a compound with one d electron that really has none, as it does the metal SrVO₃, and VO₂, whose ions really pair.", "With a U, an order of the d orbitals can distort a crystal far more than it really does."], "caution": "The crystal's structure or ground state is in some doubt; see the notes after the results.", "values": {"filled_shells": {"Ba 5p": {"electrons_per_atom": 5.9, "centre_eV": -12.34, "lower_mark_eV": -12.6, "upper_mark_eV": -11.4}, "Mo 4d": {"electrons_per_atom": 3.5, "centre_eV": -4.9, "lower_mark_eV": -6.3, "upper_mark_eV": -1.0}, "O 2p": {"electrons_per_atom": 5.0, "centre_eV": -3.56, "lower_mark_eV": -5.7, "upper_mark_eV": -2.1}}, "shares_within_0.3_eV_of_the_valence_band_top_percent": {"Mo 4d": 48, "O 2p": 43, "Ba 5d": 4, "Ca 3d": 2, "the rest": 3}, "shares_within_0.3_eV_of_the_conduction_band_bottom_percent": {"Mo 4d": 64, "O 2p": 24, "Ba 5d": 4, "Ca 3d": 4, "the rest": 3}, "shares_of_the_highest_filled_state_percent": {"O 2p": 49, "Mo 4d": 45, "Ba 5d": 2, "Ca 3d": 1, "the rest": 3}, "shares_of_the_lowest_empty_state_percent": {"Mo 4d": 65, "O 2p": 21, "Ba 5d": 5, "Ca 3d": 5, "the rest": 4}}, "structure": {"cell": {"a": 10.27, "b": 5.846, "c": 7.241, "beta": 90.74}, "sites": [["Ba", "2a", 0, 0, 0], ["Ba", "4c", 0.1671, 0.4936, 0.3319], ["Ca", "2b", 0, 0.996, 0.5], ["Mo", "4c", 0.1653, 0.4944, 0.8327], ["O", "2a", 0, 0.5008, 0], ["O", "4c", 0.0874, 0.263, 0.6848], ["O", "4c", 0.0919, 0.7333, 0.6954], ["O", "4c", 0.1796, 0.9895, 0.3193], ["O", "4c", 0.2452, 0.2808, 0.0043]], "relaxed_in": "r²SCAN+U (U = 2.7 eV on Mo)", "starting_structure": "a calculated one from the Alexandria database"}, "ground_state": {"method": "r²SCAN+U", "program": "our DFT code", "energy_above_hull_meV_per_atom": 10, "magnetic_order": "antiferromagnetic"}, "notes_on_the_results": {"notes": ["The highest energy at which Ba 5p holds most of the states is −11.98 eV, and the next band begins 5.35 eV above that.", "The remaining notes are on the crystal's structure and ground state.", "The crystal's relaxation began in space group P-3m1 with 15 atoms in the primitive cell, and didn't keep that symmetry.", "The electrons with a U may settle in several states, and this is the lowest that a search found in this cell."]}, "run_times": {"this_property": ["Our DFT code, r²SCAN+U single point with density of states, 2 runs (30 atoms, 60 k-points, 480-point k-mesh for the density of states, spin-polarised): 11 to 16 min each on 16 vCPUs (AMD EPYC).", "Of these, the runs added for the analysis of the shells (methods run: r²SCAN+U) used 3.0 vCPU-hours.", "Of these, the runs added for the analysis of the band edges (methods run: r²SCAN+U) used 4.2 vCPU-hours.", "A calculation may also rest on runs that weren't added for it."]}}